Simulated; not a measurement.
{"formula": "Ca10Ge16B6O51", "space_group": "Pba2", "property": "the gap, split-off energies, and Rashba and valley splittings of an insulator", "method": {"name": "a study of the band edges with spin–orbit coupling, starting from the crystal as relaxed in r²SCAN", "program": "dft", "settings": {"functional": "r2SCAN"}, "run_in": "r²SCAN with spin–orbit coupling", "as_run": ["The DFT code calculated the crystal again in r²SCAN with spin–orbit coupling, self-consistently and with no atom moved."], "in_general": "The DFT code finds the band edges self-consistently with spin–orbit coupling, on the ground state's structure. A Rashba or other linear coefficient is half the slope at which the spins' branches part, from where time reversal joins them. In r²SCAN, split-off energies lie typically 5% under the measurements in Carrier and Wei (arXiv:cond-mat/0403409). One giant Rashba splitting matches Sakano's photoemission (arXiv:1205.3005). The gaps are too narrow. The DFT code gives the levels and spins. Our own scripts take their differences and slopes, and take the crystal field out of a split-off energy by Hopfield's model."}, "notes": ["The DFT code calculated the crystal again in r²SCAN with spin–orbit coupling, self-consistently and with no atom moved."], "structure": {"cell": {"a": 15.12, "b": 26.385, "c": 4.721}, "sites": [["Ca", "4c", 0.0071, 0.0991, 0], ["Ca", "4c", 0.1159, 0.7957, 0.0122], ["Ca", "4c", 0.1384, 0.6462, 0.9993], ["Ca", "4c", 0.1466, 0.2234, 0.0136], ["Ca", "4c", 0.2451, 0.9244, 0.0307], ["Ge", "4c", 0.0091, 0.7155, 0.5129], ["Ge", "4c", 0.0412, 0.4224, 0.5204], ["Ge", "4c", 0.0808, 0.3461, 0.0206], ["Ge", "4c", 0.1073, 0.9941, 0.5119], ["Ge", "4c", 0.1468, 0.5252, 0.5167], ["Ge", "4c", 0.1887, 0.1296, 0.5192], ["Ge", "4c", 0.2154, 0.0493, 0.019], ["Ge", "4c", 0.215, 0.3231, 0.5248], ["B", "4c", 0.0197, 0.1781, 0.4808], ["B", "4c", 0.1236, 0.8811, 0.4903], ["B", "4c", 0.2006, 0.7228, 0.5509], ["O", "2a", 0, 0, 0.6757], ["O", "4c", 0.0022, 0.3822, 0.7898], ["O", "4c", 0.0058, 0.2283, 0.3249], ["O", "4c", 0.0173, 0.6681, 0.2546], ["O", "4c", 0.0251, 0.1812, 0.7741], ["O", "4c", 0.0499, 0.854, 0.3614], ["O", "4c", 0.0566, 0.5559, 0.3547], ["O", "4c", 0.0677, 0.2888, 0.7874], ["O", "4c", 0.103, 0.1583, 0.3313], ["O", "4c", 0.1065, 0.4699, 0.6842], ["O", "4c", 0.1114, 0.4008, 0.2497], ["O", "4c", 0.1109, 0.7183, 0.6966], ["O", "4c", 0.1117, 0.0411, 0.2482], ["O", "4c", 0.1162, 0.9348, 0.3444], ["O", "4c", 0.1289, 0.8821, 0.7835], ["O", "4c", 0.1449, 0.0914, 0.7883], ["O", "4c", 0.1471, 0.3015, 0.2518], ["O", "4c", 0.1767, 0.3638, 0.7899], ["O", "4c", 0.1845, 0.9938, 0.7897], ["O", "4c", 0.187, 0.5652, 0.7856], ["O", "4c", 0.2006, 0.7225, 0.2592], ["O", "4c", 0.2034, 0.8575, 0.3413], ["O", "4c", 0.2208, 0.5045, 0.2513], ["O", "4c", 0.239, 0.7698, 0.6969], ["O", "4c", 0.2455, 0.6034, 0.2514], ["O", "4c", 0.2477, 0.1783, 0.6942]], "relaxed_in": "r²SCAN", "starting_structure": "a measured one from the Crystallography Open Database"}, "values": {"band_gap_with_spin–orbit_coupling_in_r²SCAN_in_eV": 3.81, "split-off_energy_of_the_valence_edge_in_r²SCAN_in_eV": null, "spin_splitting_at_the_valence_edge_in_r²SCAN_in_meV": 0, "linear_coefficient_of_the_valence_edge's_spin_splitting_in_r²SCAN_in_eV_Å": null, "share_of_Rashba's_pattern_in_the_valence_edge's_spins_in_r²SCAN_in_%": null, "share_of_the_valence_edge's_spins_on_one_axis_in_r²SCAN_in_%": null, "overall_share_of_the_valence_edge's_spins_on_one_axis_in_r²SCAN_in_%": null, "split-off_energy_of_the_conduction_edge_in_r²SCAN_in_eV": null, "spin_splitting_at_the_conduction_edge_in_r²SCAN_in_meV": 0, "linear_coefficient_of_the_conduction_edge's_spin_splitting_in_r²SCAN_in_eV_Å": 0.0, "share_of_Rashba's_pattern_in_the_conduction_edge's_spins_in_r²SCAN_in_%": 0, "share_of_the_conduction_edge's_spins_on_one_axis_in_r²SCAN_in_%": null, "overall_share_of_the_conduction_edge's_spins_on_one_axis_in_r²SCAN_in_%": null, "valley_splitting_of_the_valence_edge_in_r²SCAN_in_meV": 0}, "notes_on_the_results": {"notes": ["Band gap with the coupling: 3.81 eV, indirect, from the zone-boundary point k = (0, 0, 0.5) to Γ, against 3.81 eV without it. At the conduction edge's k-point the direct gap is only 63 meV wider. Here k is in the reciprocal axes of the conventional cell.", "Without the coupling, neither edge is a threefold level that lies clear of the other bands, so no split-off energy is given.", "Spins at the valence edge: the band's two branches lie within 1 meV of each other. At the zone-boundary point k = (0, 0, 0.5) the level is fourfold, or nearly, so no one linear coefficient describes it.", "Spins at the conduction edge: the band's two branches lie within 1 meV of each other. Near Γ they have no splitting that is linear in k, or one with a coefficient under 0.05 eV Å."]}, "run_times": {"this_calculation": ["r²SCAN+SOC single point with band energies (166 atoms, 8 k-points, with a search for the band edges over many further k-points): 3.2 h on 16 vCPUs (Intel Xeon)."]}}